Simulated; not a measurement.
{"formula": "B8O", "space_group": "Pm", "property": "electric field gradients and quadrupole couplings", "method": {"name": "r²SCAN", "program": "dft", "known_error": "In our tests on 74 crystals, 83 quadrupole couplings of various elements lay typically 10% from the measured ones, and within 25% four times in five, though small ones can be far off."}, "notes": ["The gradients are for atoms at rest. Vzz is the tensor's principal value of largest size. A coupling is the size of eQVzz/h, for the isotope's tabulated quadrupole moment Q (Stone, IAEA, INDC(NDS)-0833, 2021). A site's number counts its element's sites in the structure's order.", "The remaining notes are on the crystal's structure and ground state.", "The gap in r²SCAN is typically 20 to 30% too narrow, by our tests."], "structure": {"cell": {"a": 5.121, "b": 5.3, "c": 7.338, "beta": 92.4}, "sites": [["B", "1a", 0, 0, 0], ["B", "1a", 0.2106, 0, 0.2024], ["B", "1a", 0.4521, 0, 0.7972], ["B", "1a", 0.6708, 0, 0.9961], ["B", "1b", 0.156, 0.5, 0.5068], ["B", "1b", 0.4852, 0.5, 0.5048], ["B", "1b", 0.6804, 0.5, 0.72], ["B", "1b", 0.9502, 0.5, 0.3018], ["B", "2c", 0.1636, 0.169, 0.8324], ["B", "2c", 0.1951, 0.2651, 0.0609], ["B", "2c", 0.4758, 0.2799, 0.9285], ["B", "2c", 0.5044, 0.1698, 0.1641], ["B", "2c", 0.6579, 0.3337, 0.3352], ["B", "2c", 0.681, 0.2391, 0.5662], ["B", "2c", 0.9648, 0.2373, 0.443], ["B", "2c", 0.986, 0.3345, 0.6756], ["O", "1a", 0.0869, 0, 0.3827], ["O", "1a", 0.5645, 0, 0.6191], ["O", "1b", 0.0735, 0.5, 0.1232]], "relaxed_in": "r²SCAN", "starting_structure": "a calculated one from the Materials Project"}, "values": {"sites": {"B1": {"Vzz_1e21_V_per_m2": -1.22, "asymmetry": 0.01, "Vzz_axis": "towards a neighbouring B", "isotope": "11B", "quadrupole_coupling_size_MHz": 1.2, "highest_NQR_line_MHz": 0.598}, "B2": {"Vzz_1e21_V_per_m2": 1.24, "asymmetry": 0.03, "Vzz_axis": "towards a neighbouring O", "isotope": "11B", "quadrupole_coupling_size_MHz": 1.22, "highest_NQR_line_MHz": 0.609}, "B3": {"Vzz_1e21_V_per_m2": 1.0, "asymmetry": 0.35, "Vzz_axis": "towards a neighbouring O", "isotope": "11B", "quadrupole_coupling_size_MHz": 0.983, "highest_NQR_line_MHz": 0.501}, "B4": {"Vzz_1e21_V_per_m2": -1.44, "asymmetry": 0.35, "Vzz_axis": "towards a neighbouring B", "isotope": "11B", "quadrupole_coupling_size_MHz": 1.42, "highest_NQR_line_MHz": 0.724}, "B5": {"Vzz_1e21_V_per_m2": -1.18, "asymmetry": 0.31, "Vzz_axis": "along a (towards a neighbouring B)", "isotope": "11B", "quadrupole_coupling_size_MHz": 1.16, "highest_NQR_line_MHz": 0.59}, "B6": {"Vzz_1e21_V_per_m2": -1.24, "asymmetry": 0.34, "Vzz_axis": "along a (towards a neighbouring B)", "isotope": "11B", "quadrupole_coupling_size_MHz": 1.22, "highest_NQR_line_MHz": 0.62}, "B7": {"Vzz_1e21_V_per_m2": 1.11, "asymmetry": 0.21, "Vzz_axis": "at 55° to its shortest bond (to B)", "isotope": "11B", "quadrupole_coupling_size_MHz": 1.09, "highest_NQR_line_MHz": 0.547}, "B8": {"Vzz_1e21_V_per_m2": 1.23, "asymmetry": 0.19, "Vzz_axis": "towards a neighbouring O", "isotope": "11B", "quadrupole_coupling_size_MHz": 1.21, "highest_NQR_line_MHz": 0.609}, "B9": {"Vzz_1e21_V_per_m2": -1.27, "asymmetry": 0.31, "Vzz_axis": "towards a neighbouring B", "isotope": "11B", "quadrupole_coupling_size_MHz": 1.25, "highest_NQR_line_MHz": 0.633}, "B10": {"Vzz_1e21_V_per_m2": 1.14, "asymmetry": 0.18, "Vzz_axis": "towards a neighbouring O", "isotope": "11B", "quadrupole_coupling_size_MHz": 1.12, "highest_NQR_line_MHz": 0.564}, "B11": {"Vzz_1e21_V_per_m2": 1.45, "asymmetry": 0.15, "Vzz_axis": "at 54° to its shortest bond (to B)", "isotope": "11B", "quadrupole_coupling_size_MHz": 1.42, "highest_NQR_line_MHz": 0.713}, "B12": {"Vzz_1e21_V_per_m2": -1.29, "asymmetry": 0.22, "Vzz_axis": "towards a neighbouring B", "isotope": "11B", "quadrupole_coupling_size_MHz": 1.26, "highest_NQR_line_MHz": 0.636}, "B13": {"Vzz_1e21_V_per_m2": -1.17, "asymmetry": 0.16, "Vzz_axis": "towards a neighbouring B", "isotope": "11B", "quadrupole_coupling_size_MHz": 1.15, "highest_NQR_line_MHz": 0.578}, "B14": {"Vzz_1e21_V_per_m2": 1.1, "asymmetry": 0.26, "Vzz_axis": "towards a neighbouring O", "isotope": "11B", "quadrupole_coupling_size_MHz": 1.08, "highest_NQR_line_MHz": 0.548}, "B15": {"Vzz_1e21_V_per_m2": 1.22, "asymmetry": 0.16, "Vzz_axis": "towards a neighbouring O", "isotope": "11B", "quadrupole_coupling_size_MHz": 1.19, "highest_NQR_line_MHz": 0.599}, "B16": {"Vzz_1e21_V_per_m2": -1.33, "asymmetry": 0.27, "Vzz_axis": "towards a neighbouring B", "isotope": "11B", "quadrupole_coupling_size_MHz": 1.3, "highest_NQR_line_MHz": 0.658}, "O1": {"Vzz_1e21_V_per_m2": -14.4, "asymmetry": 0.05, "isotope": "17O", "quadrupole_coupling_size_MHz": 8.93, "highest_NQR_line_MHz": 2.68}, "O2": {"Vzz_1e21_V_per_m2": -13.5, "asymmetry": 0.08, "isotope": "17O", "quadrupole_coupling_size_MHz": 8.37, "highest_NQR_line_MHz": 2.51}, "O3": {"Vzz_1e21_V_per_m2": -13.8, "asymmetry": 0.03, "isotope": "17O", "quadrupole_coupling_size_MHz": 8.56, "highest_NQR_line_MHz": 2.57}}}, "ground_state": {"method": "r²SCAN", "program": "dft", "energy_above_hull_meV_per_atom": 20, "magnetic_order": "none"}, "notes_on_the_results": {"notes": ["By Löwdin's projections, B11's p orbital along the axis of Vzz holds 0.69 electrons, and the two across it 0.78 each on average; B16's p orbital along the axis of Vzz holds 0.94 electrons, and the two across it 0.73 each on average; B4's p orbital along the axis of Vzz holds 0.93 electrons, and the two across it 0.72 each on average. These counts move charge from anions to cations, so they compare only between sites with like neighbours, and to about 0.03 electron. In our tests such counts followed large changes of a gradient, but not always those of about 10%."]}, "run_times": {"this_property": ["r²SCAN single point with electric field gradients (27 atoms, 200 k-points): 7 s on 16 vCPUs (AMD EPYC).", "r²SCAN single point (27 atoms, 200 k-points): 10 s on 16 vCPUs (AMD EPYC).", "Together these used 4.5 vCPU-minutes."]}}